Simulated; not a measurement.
{"formula": "Tl6PuO12", "space_group": "R-3", "property": "electric field gradients and quadrupole couplings", "method": {"name": "r²SCAN", "program": "dft", "known_error": "In our tests on 74 crystals, none a known magnet or with a U, 83 quadrupole couplings lay typically 10% from the measured ones, but small ones can be far off, and in four salts with nearly degenerate d orbitals Fe's Mössbauer splittings were mostly 1.6 to 3 times too large."}, "notes": ["The gradients are for atoms at rest. Vzz is the tensor's principal value of largest size. A coupling is the size of eQVzz/h, for the isotope's tabulated quadrupole moment Q (Stone, IAEA, INDC(NDS)-0833, 2021). A site's number counts its element's sites in the structure's order.", "Spin–orbit coupling is left out, which can move the gradients at and beside Tl and Pu. In our tests it moved some heavy elements' by next to nothing, and Bi's in Bi₂Se₃ by over half.", "We haven't compared a gradient at Tl with measurement, so the known error doesn't cover it.", "The gradients are those of the magnetic state, whose order, uneven filling of the orbitals or slight distortion can give a site a gradient or an asymmetry that the structure's symmetry forbids. Where it makes a site's atoms differ, the largest is given. An NQR line leaves out the hyperfine field of that order, which would split it.", "The remaining notes are on the crystal's structure and ground state.", "A partly filled 5f shell has several states in r²SCAN, and a calculation can end in one that is up to 0.1 eV per atom above the lowest, with another gap and another ranking of the magnetic orders.", "r²SCAN can give a metal moments that are too large, or that the real one lacks, and can choose the wrong order."], "caution": "Some of these results are doubtful; see the notes after them.", "values": {"sites": {"Tl": {"Vzz_1e21_V_per_m2": -29.7, "asymmetry": 0.43}, "Pu": {"Vzz_1e21_V_per_m2": null}, "O1": {"Vzz_1e21_V_per_m2": 5.93, "asymmetry": 0.9, "Vzz_axis": "at right angles to c", "isotope": "17O", "quadrupole_coupling_size_MHz": 3.67, "highest_NQR_line_MHz": 0.986}, "O2": {"Vzz_1e21_V_per_m2": 4.56, "asymmetry": 0.94, "Vzz_axis": "at 15° to its shortest bond (to Pu)", "isotope": "17O", "quadrupole_coupling_size_MHz": 2.82, "highest_NQR_line_MHz": 0.754}}}, "structure": {"cell": {"a": 9.925, "c": 9.604}, "sites": [["Tl", "18f", 0.035, 0.25, 0.6455], ["Pu", "3a", 0, 0, 0], ["O", "18f", 0.0174, 0.2221, 0.3965], ["O", "18f", 0.0234, 0.1785, 0.8821]], "relaxed_in": "r²SCAN", "starting_structure": "a calculated one from the Alexandria database"}, "ground_state": {"method": "r²SCAN", "program": "dft", "energy_above_hull_meV_per_atom": 37, "magnetic_order": "ferromagnetic", "kind_of_order_is_decided_in_this_method": false}, "notes_on_the_results": {"notes": ["In 10²¹ V/m², Vzz comes out as +4.75 (asymmetry 0.00) at Pu. That isn't given as a value, since the f shell may be partly filled, and this calculation can't be relied on for which of its orbitals are filled.", "By Löwdin's projections, O1's p orbital along the axis of Vzz holds 1.53 electrons, and the two across it 1.67 each on average; O2's p orbital along the axis of Vzz holds 1.48 electrons, and the two across it 1.62 each on average. These counts move charge from anions to cations, so they compare only between sites with like neighbours, and to about 0.03 electron. In our tests an imbalance of under 0.2 electron followed the gradient poorly.", "At Tl, a coarser mesh of k-points may change the gradient by up to a quarter, or by 0.04 × 10²¹ V/m² where it is small.", "Where the asymmetry is near 1, Vzz's sign and axis say little.", "The remaining notes are on the crystal's structure and ground state.", "The ground state's moments on plutonium are the spins alone, without the orbital moments that spin–orbit coupling brings. The real moments on plutonium, and their order, may be quite different, or they may vanish.", "The magnetic order is undecided, since the lowest states are too close to rank with confidence.", "The ground state's Fermi level lies about 1.3 eV above a gap of about 0.5 eV, with 1 electron between them for every 19 atoms. r²SCAN puts the filled 5f levels of plutonium too high and the empty ones too low, which can close a gap, and then makes its magnetic order unreliable. Such salts are usually insulators, so the real crystal may well have a gap.", "Spin–orbit coupling takes the ground state's density of states at the Fermi level from 0.08 to 0.22 per eV per atom."]}, "run_times": {"this_property": ["r²SCAN single point with electric field gradients, 2 runs (19 atoms, spin-polarised): 45 s (800 k-points) and 49 s (320 k-points) on 16 vCPUs.", "r²SCAN single point (19 atoms, 432 k-points, spin-polarised): 2.1 min on 16 vCPUs (Intel Xeon).", "Together these used 59 vCPU-minutes."]}}